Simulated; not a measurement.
{"series": "β-Hydride elimination from NEtMe in Si(NEtMe)Z3, in the gas", "what_changes": "the ligand Z, which stays", "about": "These values are gathered from the members' own records, and the series may have further members that aren't given here. A pair of members is compared in the methods that have both. The methods disagree on it if two put it in opposite orders, each by more than any stated margin, and it's otherwise too close to tell if one is within that margin. Signs are counted likewise. A percentage is null where the mean size is within the margin. Agreement between methods doesn't show that they're right.", "quantities": [{"quantity": "the reaction's enthalpy at 298 K, in kJ/mol", "methods_and_checks": ["Single points, in Gaussian bases, on PBE0-D3(BJ) structures, with shared vibrational and spin–orbit terms. CCSD(T) is in a triple-zeta basis, with MP2's correction to quadruple zeta. A member may never have been made. The check that follows covers only the members that are marked as within it. On 16 measured enthalpies of reductive elimination (of H2, CH4, SiH4 or a halogen, mostly from groups 13 and 14), ωB97M-V is off by a mean of 11 kJ/mol (3.7%), and passes the marks that were set beforehand."], "members": [{"member": "SiH3(NEtMe) (Z = H)", "ωB97M-V": 115.8, "PBE0-D3(BJ)": 121.7, "r²SCAN-D4": 112.6, "ωB97M(2)": 115.0, "CCSD(T)": 112.9}, {"member": "SiMe3(NEtMe) (Z = Me)", "ωB97M-V": 129.5, "PBE0-D3(BJ)": 133.1, "r²SCAN-D4": 124.8, "ωB97M(2)": 127.6, "CCSD(T)": 126.6}, {"member": "SiF3(NEtMe) (Z = F)", "ωB97M-V": 150.9, "PBE0-D3(BJ)": 156.0, "r²SCAN-D4": 149.5, "ωB97M(2)": 148.0, "CCSD(T)": 146.4}, {"member": "SiCl3(NEtMe) (Z = Cl)", "ωB97M-V": 150.1, "PBE0-D3(BJ)": 154.8, "r²SCAN-D4": 145.9, "ωB97M(2)": 149.9, "CCSD(T)": 147.0}, {"member": "Si(NMe2)3(NEtMe) (Z = NMe2, dimethylamido)", "ωB97M-V": 150.0, "PBE0-D3(BJ)": 151.5, "r²SCAN-D4": 143.9, "ωB97M(2)": 146.3, "CCSD(T)": 145.4}, {"member": "Si(NEtMe)4 (Z = NEtMe, ethylmethylamido)", "ωB97M-V": 152.8, "PBE0-D3(BJ)": 153.4, "r²SCAN-D4": 145.8, "ωB97M(2)": 148.7}, {"member": "Si(NEtMe)(OMe)3 (Z = OMe, methoxo)", "ωB97M-V": 150.5, "PBE0-D3(BJ)": 154.0, "r²SCAN-D4": 146.9, "ωB97M(2)": 147.7, "CCSD(T)": 147.1}], "agreement": {"margin": 4.0, "all methods": {"on_each_member's_sign": {"agree": 7, "disagree": 0}, "on_each_pair's_order": {"agree": 11, "disagree": 0, "too_close_to_tell": 10}}, "PBE0-D3(BJ) against ωB97M-V": {"on_each_member's_sign": {"agree": 7, "disagree": 0}, "on_each_pair's_order": {"agree": 11, "disagree": 0, "too_close_to_tell": 10}, "mean_difference": 3.56, "mean_absolute_difference_as_percent_of_the_mean_size": 2.5, "mean_absolute_difference_in_changes_between_members_as_percent_of_their_mean_size": 15.7}, "r²SCAN-D4 against ωB97M-V": {"on_each_member's_sign": {"agree": 7, "disagree": 0}, "on_each_pair's_order": {"agree": 11, "disagree": 0, "too_close_to_tell": 10}, "mean_difference": -4.31, "mean_absolute_difference_as_percent_of_the_mean_size": 3.0, "mean_absolute_difference_in_changes_between_members_as_percent_of_their_mean_size": 15.4}, "ωB97M(2) against ωB97M-V": {"on_each_member's_sign": {"agree": 7, "disagree": 0}, "on_each_pair's_order": {"agree": 11, "disagree": 0, "too_close_to_tell": 10}, "mean_difference": -2.34, "mean_absolute_difference_as_percent_of_the_mean_size": 1.6, "mean_absolute_difference_in_changes_between_members_as_percent_of_their_mean_size": 12.0}, "CCSD(T) against ωB97M-V": {"on_each_member's_sign": {"agree": 6, "disagree": 0}, "on_each_pair's_order": {"agree": 9, "disagree": 0, "too_close_to_tell": 6}, "mean_difference": -3.57, "mean_absolute_difference_as_percent_of_the_mean_size": 2.5, "mean_absolute_difference_in_changes_between_members_as_percent_of_their_mean_size": 5.7}}}, {"quantity": "the saddle point's enthalpy over the separate reactants at 298 K, in kJ/mol", "methods_and_checks": ["Single points, in Gaussian bases, on PBE0-D3(BJ) structures, with shared vibrational and spin–orbit terms. CCSD(T) is in a triple-zeta basis, with MP2's correction to quadruple zeta. A member may never have been made. The check that follows covers only the members that are marked as within it. A check on 9 measured activation energies (of β-hydride elimination from alkyls of B, Al and Ga, and of the decay of SiH4, Si2H6 and GeH4) missed its marks, as only 5 gave a saddle in PBE0. With ωB97M-V added for such saddles, 9 of the same cases give one, and ωB97M-V is off by a mean of 10 kJ/mol (6.3%), and most on Si2H6, whose saddle lies under its products. Its changes between like molecules are 83% off, and too few are clear for a verdict."], "members": [{"member": "SiH3(NEtMe) (Z = H)", "ωB97M-V": 300.1, "PBE0-D3(BJ)": 287.8, "r²SCAN-D4": 277.2, "ωB97M(2)": 306.6, "CCSD(T)": 306.2}, {"member": "SiMe3(NEtMe) (Z = Me)", "ωB97M-V": 323.1, "PBE0-D3(BJ)": 314.1, "r²SCAN-D4": 303.7, "ωB97M(2)": 326.8, "CCSD(T)": 325.7}, {"member": "SiF3(NEtMe) (Z = F)", "ωB97M-V": 291.8, "PBE0-D3(BJ)": 285.0, "r²SCAN-D4": 274.2, "ωB97M(2)": 298.5, "CCSD(T)": 304.3}, {"member": "SiCl3(NEtMe) (Z = Cl)", "ωB97M-V": 284.4, "PBE0-D3(BJ)": 273.5, "r²SCAN-D4": 264.1, "ωB97M(2)": 290.0, "CCSD(T)": 291.4}, {"member": "Si(NMe2)3(NEtMe) (Z = NMe2, dimethylamido)", "ωB97M-V": 312.1, "PBE0-D3(BJ)": 301.7, "r²SCAN-D4": 288.8, "ωB97M(2)": 311.5, "CCSD(T)": 312.0}, {"member": "Si(NEtMe)4 (Z = NEtMe, ethylmethylamido)", "ωB97M-V": 319.8, "PBE0-D3(BJ)": 309.4, "r²SCAN-D4": 296.5, "ωB97M(2)": 318.9}, {"member": "Si(NEtMe)(OMe)3 (Z = OMe, methoxo)", "ωB97M-V": 303.2, "PBE0-D3(BJ)": 295.2, "r²SCAN-D4": 283.6, "ωB97M(2)": 306.0, "CCSD(T)": 309.0}], "agreement": {"margin": 4.0, "all methods": {"on_each_member's_sign": {"agree": 7, "disagree": 0}, "on_each_pair's_order": {"agree": 17, "disagree": 0, "too_close_to_tell": 4}}, "PBE0-D3(BJ) against ωB97M-V": {"on_each_member's_sign": {"agree": 7, "disagree": 0}, "on_each_pair's_order": {"agree": 18, "disagree": 0, "too_close_to_tell": 3}, "mean_difference": -9.69, "mean_absolute_difference_as_percent_of_the_mean_size": 3.2, "mean_absolute_difference_in_changes_between_members_as_percent_of_their_mean_size": 12.9}, "r²SCAN-D4 against ωB97M-V": {"on_each_member's_sign": {"agree": 7, "disagree": 0}, "on_each_pair's_order": {"agree": 18, "disagree": 0, "too_close_to_tell": 3}, "mean_difference": -20.9, "mean_absolute_difference_as_percent_of_the_mean_size": 6.9, "mean_absolute_difference_in_changes_between_members_as_percent_of_their_mean_size": 15.3}, "ωB97M(2) against ωB97M-V": {"on_each_member's_sign": {"agree": 7, "disagree": 0}, "on_each_pair's_order": {"agree": 19, "disagree": 0, "too_close_to_tell": 2}, "mean_difference": 3.4, "mean_absolute_difference_as_percent_of_the_mean_size": 1.3, "mean_absolute_difference_in_changes_between_members_as_percent_of_their_mean_size": 21.6}, "CCSD(T) against ωB97M-V": {"on_each_member's_sign": {"agree": 6, "disagree": 0}, "on_each_pair's_order": {"agree": 12, "disagree": 0, "too_close_to_tell": 3}, "mean_difference": 5.65, "mean_absolute_difference_as_percent_of_the_mean_size": 1.9, "mean_absolute_difference_in_changes_between_members_as_percent_of_their_mean_size": 29.7}}}]}